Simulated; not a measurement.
{"formula": "NbW5Mo6", "space_group": "Immm", "property": "plasma frequency and Fermi velocity", "method": {"name": "r²SCAN", "program": "The DFT code and BoltzTraP2 26.3.1", "known_error": "In our tests on 28 metals, its plasma frequencies missed the measured ones by 13% in the median and were mostly too high, most of all in the magnets Fe and FeSn, at 1.7 and 2.6 times the measured."}, "notes": ["BoltzTraP2 interpolated the bands from 9786 irreducible k-points. The sums over the Fermi surface are at 300 K, without spin–orbit coupling. The plasma frequency is Drude's, unscreened. All electrons are taken to have one mean free path λ, which isn't calculated. Correlations that make electrons heavier are left out."], "caution": "Some of these results are doubtful; see the notes after them.", "values": {"plasma_frequency_eV": 6.25, "rms_fermi_velocity_1e5_m_per_s": 7.32, "resistivity_times_mean_free_path_1e-16_ohm_m2": 9.92, "lowest_plasma_frequency_eV": 6.1, "highest_plasma_frequency_eV": 6.36, "resistivity_times_mean_free_path_along_best_axis_1e-16_ohm_m2": 9.57, "resistivity_times_mean_free_path_along_worst_axis_1e-16_ohm_m2": 10.5}, "structure": {"cell": {"a": 4.482, "b": 6.335, "c": 13.442}, "sites": [["Nb", "2a", 0, 0, 0], ["W", "2d", 0.5, 0, 0.5], ["W", "4i", 0, 0, 0.3337], ["W", "4j", 0.5, 0, 0.1679], ["Mo", "4h", 0, 0.2481, 0.5], ["Mo", "8l", 0, 0.2509, 0.1677]], "relaxed_in": "r²SCAN", "starting_structure": "a calculated one from the Alexandria database"}, "ground_state": {"method": "r²SCAN", "program": "dft", "energy_above_hull_meV_per_atom": 0, "magnetic_order": "none"}, "notes_on_the_results": {"notes": ["The plasma frequency is 6.36 eV along a, 6.30 along b and 6.10 along c, with a root mean square of 6.25. On their own k-mesh, these sums have 0.44 states per eV and atom at the Fermi level.", "The resistivity times λ is 9.57 × 10⁻¹⁶ Ω m² along a, 9.76 along b and 10.5 along c, with a harmonic mean of 9.92.", "These figures aren't quite converged: between the two densest k-meshes that were used, the lowest, the middle and the highest plasma frequency differ by 0.26, 0.28 and 0.25 eV, and their root mean square by 4%."]}, "run_times": {"this_property": ["r²SCAN single point with band energies, 24 runs (12 atoms, 240 k-points): from 6 s (bands at 77 k-points) to 48 s (bands at 979 k-points) on 16 vCPUs, summing to 12 min.", "BoltzTraP2, band interpolation and Boltzmann transport, 4 runs (12 atoms, 10 bands): from 10 s (77 irreducible k-points) to 18 s (1,178 irreducible k-points) on 4 vCPUs (AMD EPYC), summing to 54 s.", "BoltzTraP2, band interpolation and Boltzmann transport, 2 runs (12 atoms, 10 bands): 38 s (3,306 irreducible k-points) and 5.7 min (9,786 irreducible k-points) on 32 vCPUs (AMD EPYC).", "Together these used 6.5 vCPU-hours."]}}